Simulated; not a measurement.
{"formula": "InGa4Sb5", "space_group": "R3m", "property": "orbital make-up of the electronic states", "method": {"name": "r²SCAN+rVV10, with Löwdin's projections of the states", "program": "our DFT code", "known_error": "In our tests on 61 crystals, our DFT code and VASP agreed within 0.05 eV on a centre and 1 point on a share nine times in ten, but another choice of orbitals often changes a share by 10 to 60% of itself, and typically moves a centre by 0.1 eV, or by 0.3 for an early metal's d and 0.7 for a metal's p."}, "notes": ["Our DFT code projects the states on free atoms' orbitals, made orthogonal by Löwdin's method, and our own script averages over energy, so counts and shares are approximate.", "A shell's centre is the mean energy of the middle 80% of its filled states, over all its element's atoms, and its marks are the means around their 10% and 90% points. Its count includes its share of the bonds, so a formally empty shell has one too.", "Energies are from the valence-band top, and states are counted down to −17 eV. A shell may have gaps between its marks, so its centre is a mean and needn't be a level. Weight in a distant band can pull a mark far out, and the centre too.", "The shares of the highest filled and the lowest empty state are means over any states that are degenerate with them. Those within 0.3 eV can differ, since a flatter band nearby can outweigh that state.", "The rest of the states lies in shells that aren't named, such as most elements' outer s, or in no orbital, as between the atoms.", "These states are calculated without spin–orbit coupling, which would split In 5p and Sb 5p, and could mix or swap the make-up of the band edges.", "The remaining notes are on the crystal's structure and ground state.", "With spin–orbit coupling a gap in r²SCAN+rVV10 is usually too narrow, so it needn't be nearer the real one than the gap without."], "caution": "Some of these results are doubtful; see the notes after them.", "structure": {"cell": {"a": 4.373, "c": 53.734}, "sites": [["In", "3a", 0, 0, 0], ["Ga", "3a", 0, 0, 0.1988], ["Ga", "3a", 0, 0, 0.4017], ["Ga", "3a", 0, 0, 0.5973], ["Ga", "3a", 0, 0, 0.8002], ["Sb", "3a", 0, 0, 0.0523], ["Sb", "3a", 0, 0, 0.248], ["Sb", "3a", 0, 0, 0.4509], ["Sb", "3a", 0, 0, 0.6463], ["Sb", "3a", 0, 0, 0.8495]], "relaxed_in": "r²SCAN+rVV10", "starting_structure": "a calculated one from the Materials Project"}, "values": {"filled_shells": {"In 5s": {"electrons_per_atom": 1.1, "centre_eV": -6.26, "lower_mark_eV": -10.4, "upper_mark_eV": -3.3}, "In 5p": {"electrons_per_atom": 1.9, "centre_eV": null, "lower_mark_eV": null, "upper_mark_eV": -1.1}, "Ga 4s": {"electrons_per_atom": 1.2, "centre_eV": -7.12, "lower_mark_eV": -10.9, "upper_mark_eV": -3.9}, "Ga 4p": {"electrons_per_atom": 2.0, "centre_eV": null, "lower_mark_eV": null, "upper_mark_eV": -1.5}, "Sb 5s": {"electrons_per_atom": 1.4, "centre_eV": -9.76, "lower_mark_eV": -11.2, "upper_mark_eV": -5.6}, "Sb 5p": {"electrons_per_atom": 3.4, "centre_eV": -3.08, "lower_mark_eV": -6.6, "upper_mark_eV": -1.2}}, "shares_within_0.3_eV_of_the_valence_band_top_percent": {"Sb 5p": 79, "In 5p": 12, "Ga 4p": 7, "the rest": 2}, "shares_within_0.3_eV_of_the_conduction_band_bottom_percent": {"Ga 4s": 40, "Sb 5s": 27, "Sb 5p": 16, "Ga 4p": 13, "In 5s": 1, "In 5p": 1, "the rest": 2}, "shares_of_the_highest_filled_state_percent": {"Sb 5p": 82, "In 5p": 10, "Ga 4p": 5, "the rest": 2}, "shares_of_the_lowest_empty_state_percent": {"Ga 4s": 52, "Sb 5s": 37, "In 5s": 4, "Sb 5p": 3, "Ga 4p": 2, "In 5p": 1, "the rest": 1}}, "ground_state": {"method": "r²SCAN+rVV10", "program": "our DFT code", "energy_above_hull_meV_per_atom": 15, "magnetic_order": "none"}, "notes_on_the_results": {"notes": ["Part of In 5p lies far down, among the s bands, which pull its lower mark down to −10.0 eV, and can pull its centre too, which comes out at −3.79 eV, so neither is given as a value.", "Part of Ga 4p lies far down, among the s bands, which pull its lower mark down to −10.2 eV, and can pull its centre too, which comes out at −4.00 eV, so neither is given as a value.", "At the conduction-band bottom the band is so light that few k-points lie near it, so the shares within 0.3 eV of it may be off by 10 points.", "The remaining notes are on the crystal's structure and ground state.", "In r²SCAN+rVV10, a gap as narrow as this crystal's is often half the real one, or less."]}, "run_times": {"this_property": ["Our DFT code, r²SCAN+rVV10 single point with density of states (10 atoms, 8×8×8 k-mesh, 15×15×15 k-mesh for the density of states): 92 s on 16 vCPUs (AMD EPYC)."]}}